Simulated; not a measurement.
{"formula": "MgMnVF6", "space_group": "P4_2nm", "property": "lattice thermal conductivity", "of": {"temperature_K": 600}, "method": {"name": "the phonons' Boltzmann equation with three-phonon, four-phonon and isotope scattering but none by spins, and wave-like tunnelling between branches, on forces from r²SCAN+U", "program": "The DFT code, phono3py 4.13 and FourPhonon 1.3, with our own scripts for the force constants", "known_error": "In our tests near 300 K, some in PBEsol, crystals that were too anharmonic for this method or had imaginary modes came out at 0.3 to 4 times the measured value."}, "notes": ["The crystal is taken as perfectly ordered, and any mixing of its elements on one kind of site, as in a solid solution, would usually lower the conductivity, and greatly if their masses differ widely.", "The forces are those of the ferrimagnetic state that was calculated, at 0 K. Heat that the spins carry is left out, and so is their scattering of phonons. That scattering would lower the lattice's part, above all where the spins are disordered. In our test at 300 K, MnF₂, MnO and MnTe, and NiO and Fe₂O₃ with a U, came out at 0.7 to 1.4 times their measured conductivities, but Cr₂O₃ at 3.4 times.", "An element's sites are numbered in the order in which the structure lists them.", "Wavevectors q are in the reciprocal axes of the conventional cell.", "The remaining notes are on the crystal's structure and ground state.", "In our tests on five chlorides and bromides, the gap in r²SCAN with a U was up to 1.5 eV too narrow. We have tested no fluoride, whose gap may be several eV too narrow.", "r²SCAN+U can choose the wrong magnetic order, or give one to a crystal that really has none."], "caution": "Some of these results are doubtful; see the notes after them.", "values": {"conductivity_W_per_m_K": null}, "structure": {"cell": {"a": 4.783, "c": 9.566}, "sites": [["Mg", "2a", 0, 0, 0], ["Mn", "2a", 0, 0, 0.3334], ["V", "2a", 0, 0, 0.6658], ["F", "4c", 0.1897, 0.1897, 0.8395], ["F", "4c", 0.1932, 0.1932, 0.1576], ["F", "4c", 0.2057, 0.2057, 0.5018]], "relaxed_in": "r²SCAN+U (U = 1.7 eV on Mn and 1 eV on V)", "starting_structure": "a calculated one from the Alexandria database"}, "ground_state": {"method": "r²SCAN+U", "program": "dft", "energy_above_hull_meV_per_atom": 5, "magnetic_order": "ferrimagnetic"}, "notes_on_the_results": {"notes": ["The conductivity isn't settled, since in displacements as large as thermal motion's at 600 K the cubic forces are 30.2% of the harmonic ones, and we trust force constants of the lattice at rest only up to 30%. Its phonons' widths are on average 4.6% of their frequencies. The fitted force constants give no imaginary phonon.", "The solution itself came to 3.85 W/(m K), as a mean over directions. That and the figures below may be far off, and count as no values. In our tests, crystals that were too anharmonic mostly came out at 0.4 to 0.9 times their measured conductivities, but CuI at 4 times. The force constants were fitted to the forces in 78 randomly displaced supercells, with Born charges found by perturbation theory with PBEsol+U, on the crystal as relaxed in that, with a U of 3.9 eV on Mn and 2.4 eV on V.", "By direction, the solution came to 3.54 W/(m K) in the plane of a and b, and 4.48 along c.", "The heat capacity is 3.25 MJ/(m³ K). In displacements as large as classical thermal motion's, the cubic forces are 30% of the harmonic ones. The strongest bonds set that figure, which says little of a loosely held atom. Over all the modes, most of which carry little heat, the phonons' widths are on average 4.6% of their frequencies. Four-phonon collisions make 18% of the scattering of those that carry the heat.", "Half of the heat is carried by phonons below 82 cm⁻¹, and nine tenths below 204, in a spectrum that reaches 556. Half is carried by free paths of over 8.7 nm, in modes that hold 1.6% of the heat capacity. Half is carried by phonons that are faster than 2.9 km/s, and half by those that live longer than 2.6 ps. These medians follow whichever modes still carry the heat, so more scattering can raise them.", "By frequency, in steps of 50 cm⁻¹ from zero, the shares of the heat are 29, 36, 17, 8, 5 and 2%, with 3% above 300. By branch, counted from the lowest at each wavevector, the first 6 carry 28, 18, 12, 6, 4 and 3%, and the other 48 together 29%.", "These are the 8 modes with the largest shares of the heat on this mesh of 405 wavevectors, each with its number of equivalent wavevectors, its frequency, speed and lifetime, and their joint share: branch 3 at q = (1/9, 0, 1/5), ×8, 65 cm⁻¹, 6.1 km/s, 5.2 ps, 3.8%; branch 1 at q = (1/9, 0, 1/5), ×8, 32 cm⁻¹, 3.0 km/s, 18 ps, 3.3%; branch 3 at q = (0, 0, 1/5), ×2, 48 cm⁻¹, 6.9 km/s, 13 ps, 3.1%; branch 1 at q = (1/9, 0, 0), ×4, 23 cm⁻¹, 3.0 km/s, 24 ps, 2.6%; branch 1 at q = (2/9, 1/9, 0), ×8, 49 cm⁻¹, 5.3 km/s, 4.7 ps, 2.1%; branch 2 at q = (1/9, 0, 1/5), ×8, 42 cm⁻¹, 4.2 km/s, 5.8 ps, 2.0%; branch 2 at q = (1/9, 1/9, 1/5), ×8, 47 cm⁻¹, 3.7 km/s, 7.8 ps, 1.9%; branch 1 at q = (2/9, 1/9, 1/5), ×16, 49 cm⁻¹, 3.5 km/s, 5.3 ps, 1.9%. The modes nearest Γ also stand for the longer waves that the mesh misses, so their shares, and those of the lowest frequencies, depend on the mesh. The four-phonon rates are sampled at random, so the lifetime and share of a mode that is scattered mostly that way can be far off.", "It would be 21% higher without four-phonon scattering, the same with one isotope of each element, and the same by relaxation times, which treat every collision as resisting the flow. Tunnelling between modes gives 22% of it, or 0.84 W/(m K), which is left out of the shares of the heat above. Our own correction for the longest sound waves, which phono3py's mesh samples poorly, gives 8% of the conductivity. In grains of 100 nm, whose walls scatter every phonon, it is 3.40 W/(m K), or 88% as much. That includes 0.84 W/(m K) of tunnelling, which was calculated again with the walls' scattering added to the modes' widths. Of the heat in those grains, tunnelling aside, half is carried below 89 cm⁻¹ and nine tenths below 213, and the lowest three branches carry 53%. With tunnelling, the conductivity within such a grain is 3.18 W/(m K) along a, 3.18 along b and 3.84 along c. Tunnelling isn't calculated again for the mean values without four-phonon scattering and with one isotope of each element, but is held at 0.84 W/(m K).", "By the fitted force constants, the lowest optical mode at Γ is 60 cm⁻¹, moving the atoms mostly perpendicular to c, with 100% of its kinetic energy on F (35% on F3 and 33% on F1); and the lowest mode of the waves that double the cell, at Z, is 51 cm⁻¹, moving the atoms mostly perpendicular to c, with 44% of its kinetic energy on F (16% on F2 and 15% on F1), 27% on Mn and 19% on V. A mode can be low because its atoms are heavy, so these shares needn't show which atom is held most loosely.", "At 600 K its phonons are strongly damped. Heat then also shifts their frequencies, which is left out, and can change the value by a third or more.", "A separate calculation of its harmonic spectrum, by frozen waves, found no imaginary mode at its own wavevectors."]}, "run_times": {"this_property": ["Drawing of randomly displaced supercells: 2 s on 4 vCPUs (AMD EPYC).", "r²SCAN+U single point, 82 runs (spin-polarised): from 12 s (90 atoms, 2 k-points) to 68 s (90 atoms, 8 k-points) on 16 vCPUs (AMD EPYC), summing to 35 min.", "PBEsol+U single point, 2 runs (18 atoms, spin-polarised): 15 s (75 k-points) and 26 s (192 k-points) on 4 vCPUs (AMD EPYC).", "PBEsol+U relaxation (18 atoms, 75 k-points, spin-polarised, 5 steps): 12 s on 16 vCPUs (AMD EPYC).", "PBEsol+U single point with band energies (18 atoms, 192 k-points, bands at 46 k-points, spin-polarised): 18 s on 16 vCPUs (AMD EPYC).", "PBEsol+U single point with band energies (18 atoms, 192 k-points, bands at 3 k-points, spin-polarised): 25 s on 4 vCPUs (AMD EPYC).", "PBEsol+U DFPT permittivity and Born charges with their ground state (18 atoms, 64 k-points, further k-points of its own for the field's response, spin-polarised): 25 s on 16 vCPUs (AMD EPYC).", "phono3py and FourPhonon, phonon Boltzmann transport with three-phonon scattering and randomly sampled four-phonon processes, after a fit of force constants to given forces (18 atoms, 405 three-phonon q-points): 3.3 min on 16 vCPUs (AMD EPYC).", "Together these used 11 vCPU-hours."]}}